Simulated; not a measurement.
{"material": "amorphous SiO₂/largely crystalline HfO₂ with an oxide layer of 75% Mo and 25% Pb", "family": "dipole layers between amorphous silica and largely crystalline hafnia", "design": {"dopant": "Mo", "codopant": "Pb", "share": 25}, "added_cations_1e14_per_cm2": {"Mo": 5.44, "Pb": 1.81}, "method": "Learned potentials made this structure. NEP89 quenched the two films, and PET-MAD relaxed them, and then, with every mass set to 25 u, melted the middle of the stack at 5000 K, held it at 3200 K for 4.5 ps, cooled it to 1400 K in 9 ps and then to 100 K, and relaxed it. r²SCAN at 500 eV (PAW, Γ point, dipole correction) then relaxed it for up to 12 steps, towards 0.12 eV/Å. Atoms tagged 0 stayed where the potentials put them, and those tagged 2 moved as one body. The undoped stacks' and crystalline oxides' values were calculated beforehand in the DFT code, with the same PAW files. A threshold shift is the vacuum step of a blank, which is the same stack with a layer of HfO₂, less this stack's.", "check_against_measurements": "This method missed its check: for six elements, differences between mean shifts were 0.32 V off, where 0.25 was allowed and predicting no change gives 0.44. That supports a large change's direction, and not its size. The other quantities are unchecked. No measured shift was compared for Mo. No measured shift was compared for Pb.", "limits": "There is no silicon channel, gate metal or fixed charge, and the layer was put at the interface by hand. The potentials have no explicit long-range electrostatics. PET-MAD's energies favour large dipoles more than r²SCAN's do, so it probably exaggerates differences between layers. The slab's free faces can set its gap. The melt's height is fixed by an assumed volume for each oxide, which the added thickness mostly repeats.", "note": "This is one small glass. Its step scatters from glass to glass by 0.6 to 1.2 V, depending on the layer, so only the mean of many is a prediction. A state's shares are as the DFT code divides it among the atoms, and another division would give other shares.", "zero_of_the_shifts": "The blank only adds HfO₂ to HfO₂, which should shift nothing, yet its vacuum step lies 0.26 ± 0.05 V from that of the stack with no layer, for an unknown cause. So the zero of these shifts is unsure by about that much, and those from the blank were mostly more negative than the measured ones.", "threshold_shift_of_all_cells_V": {"mean": -0.467, "standard_error": 0.072, "cells": 124, "mean_from_the_stack_with_no_layer": -0.209}, "r2SCAN": {"vacuum_step_hafnia_less_silica_eV": -2.255, "slab_gap_eV": 1.849, "highest_filled_state_shares": {"O": 0.81, "Si": 0.03, "Hf": 0.0, "Mo": 0.02, "Pb": 0.15}, "lowest_empty_state_shares": {"O": 0.33, "Si": 0.0, "Hf": 0.03, "Mo": 0.63, "Pb": 0.0}, "threshold_shift_V": 0.916, "largest_force_left_eV_per_angstrom": 0.086, "dopants": {"Mo": {"effective_coordination_number": 3.81, "oxygen_bond_angstrom": 1.775, "share_of_its_oxygens_on_Si": 0.23, "share_of_its_oxygens_on_Hf": 0.42}, "Pb": {"effective_coordination_number": 3.17, "oxygen_bond_angstrom": 2.334, "share_of_its_oxygens_on_Si": 0.38, "share_of_its_oxygens_on_Hf": 0.12}}, "Si_O_Si_bridges": 44, "oxygens_on_one_Si": 8, "O_O_bonds": 0}, "structure_from_the_learned_potentials": {"cell_angstrom": [10.5, 10.5, 31.0], "elements": "O Si O O O O Si O O O Si O O O Si O O Si O Si O Si O O O Si O Si Si O Si Si O O O O Si O O O O O Si O O O O O Si Si Si Si O O O O O O O O Si O O Si Si Si O O Si O Si O Hf O O O Hf Hf Hf O O O Hf Hf O O O Hf Hf O O Hf O O O O Hf O O Hf Hf Hf O O O O O O Hf O Hf O O O O O Hf O Hf Hf O Hf O Hf O O O O O O Hf O Hf O O O O O Hf Hf O O O O Mo Mo O O O O O O O O Pb Mo O O Mo O O Mo O Pb Mo O O O O O O O", "tags": "1010111101100101101110101000101111011100001000010010101001000001011011002222222111221221121211111221122211222111212121212121212122112212121112111111111111111111111111111111", "positions_angstrom": [[6.158, 1.878, 13.967], [9.276, 6.598, 8.988], [2.864, 0.388, 11.496], [2.996, 5.014, 5.271], [6.988, 1.905, 11.403], [9.048, 8.597, 12.293], [7.718, 4.853, 13.966], [0.38, 0.088, 12.473], [1.563, 6.036, 7.002], [8.885, 6.416, 10.55], [1.57, 1.136, 12.141], [9.256, 2.443, 7.556], [2.486, 1.594, 8.995], [5.903, 9.34, 13.274], [8.118, 1.306, 7.444], [8.895, 0.195, 10.691], [4.402, 4.138, 12.188], [5.619, 5.34, 8.542], [4.341, 8.599, 11.31], [3.156, 9.51, 10.655], [8.081, 3.431, 13.215], [3.418, 9.474, 7.525], [3.725, 3.858, 14.603], [8.483, 7.932, 8.47], [3.395, 1.572, 15.552], [4.455, 5.193, 5.974], [5.246, 6.572, 5.612], [1.819, 4.564, 6.338], [5.88, 8.903, 11.745], [4.248, 5.209, 7.632], [2.552, 2.747, 14.748], [1.749, 2.832, 9.749], [3.69, 9.224, 18.476], [1.047, 2.243, 11.073], [0.328, 7.123, 8.934], [6.756, 7.555, 11.508], [9.33, 10.204, 12.19], [2.965, 3.843, 10.021], [0.644, 3.569, 8.843], [4.739, 2.2, 7.688], [10.146, 8.079, 6.56], [4.772, 8.794, 6.949], [8.289, 7.178, 11.876], [6.522, 4.073, 8.023], [7.016, 1.912, 6.41], [3.622, 9.763, 9.128], [6.17, 6.789, 8.07], [6.362, 10.004, 10.635], [5.922, 2.996, 6.932], [5.887, 7.631, 6.696], [7.38, 0.716, 10.361], [8.675, 8.676, 7.044], [1.89, 8.546, 11.016], [8.685, 10.321, 7.093], [1.361, 3.395, 15.666], [0.257, 4.085, 6.235], [2.465, 3.141, 6.86], [8.287, 6.098, 13.084], [2.119, 8.528, 7.378], [7.323, 1.287, 8.859], [10.026, 3.853, 7.689], [3.101, 0.407, 6.792], [5.366, 3.873, 5.672], [4.538, 4.886, 13.61], [0.922, 7.451, 7.441], [7.471, 1.967, 12.945], [6.076, 4.986, 14.078], [9.201, 5.213, 8.089], [3.869, 4.869, 10.849], [5.245, 5.255, 10.075], [3.167, 1.871, 7.54], [7.318, 8.254, 6.206], [9.723, 2.402, 24.199], [8.368, 9.406, 25.66], [3.118, 5.902, 25.67], [8.368, 5.902, 25.661], [9.736, 5.901, 24.193], [7.067, 4.15, 25.299], [9.736, 9.403, 24.191], [4.39, 0.732, 20.204], [7.012, 1.242, 19.756], [6.894, 9.57, 21.504], [1.821, 7.652, 25.3], [7.073, 7.653, 25.291], [1.683, 9.203, 21.524], [8.31, 0.666, 23.71], [5.918, 2.404, 25.728], [0.334, 2.428, 20.372], [8.221, 7.661, 21.57], [3.06, 4.144, 23.719], [0.654, 5.358, 17.987], [1.814, 0.654, 25.307], [2.506, 7.446, 16.632], [4.155, 9.401, 22.032], [6.975, 5.943, 21.782], [4.299, 4.162, 20.165], [5.313, 9.345, 20.209], [0.666, 2.402, 25.729], [5.589, 4.15, 23.915], [5.498, 2.511, 20.49], [2.862, 4.146, 21.621], [4.484, 5.902, 24.197], [0.34, 4.15, 23.916], [5.928, 5.907, 25.719], [5.868, 2.648, 16.792], [1.644, 5.896, 21.776], [3.072, 7.654, 23.715], [5.588, 0.656, 23.915], [4.472, 2.404, 24.206], [0.404, 2.508, 18.226], [2.845, 0.63, 21.584], [4.217, 5.845, 22.074], [5.929, 9.401, 25.721], [6.89, 2.432, 21.963], [5.599, 7.654, 23.903], [6.931, 7.666, 19.943], [7.067, 0.655, 25.298], [9.473, 2.34, 21.98], [4.483, 9.404, 24.199], [0.171, 9.498, 20.2], [3.11, 2.405, 25.688], [2.896, 7.545, 21.623], [8.311, 4.143, 23.711], [8.116, 4.184, 21.585], [0.677, 5.906, 25.724], [1.918, 7.148, 19.62], [3.117, 9.405, 25.671], [4.202, 2.425, 22.082], [0.34, 0.657, 23.916], [3.059, 0.666, 23.72], [5.576, 5.833, 20.312], [4.399, 7.554, 20.26], [1.815, 4.149, 25.306], [8.36, 2.404, 25.679], [8.618, 6.163, 18.036], [0.351, 7.653, 23.906], [6.785, 4.115, 20.001], [8.323, 7.654, 23.706], [8.06, 0.736, 21.627], [0.289, 5.771, 20.232], [9.323, 0.582, 19.88], [0.676, 9.4, 25.722], [5.61, 0.032, 16.005], [9.462, 5.868, 22.016], [7.872, 0.108, 18.444], [1.402, 3.818, 17.506], [2.963, 6.129, 11.167], [6.278, 9.733, 18.378], [8.451, 0.683, 13.199], [1.967, 2.021, 13.452], [2.8, 8.667, 13.671], [5.892, 6.223, 18.216], [8.309, 4.806, 15.442], [9.514, 4.136, 20.11], [4.82, 8.26, 14.874], [7.332, 7.318, 17.954], [1.718, 2.406, 21.892], [8.688, 9.008, 18.352], [5.26, 1.613, 15.547], [7.134, 7.831, 16.335], [9.811, 7.608, 20.256], [2.388, 7.416, 12.494], [1.397, 0.697, 20.126], [8.114, 3.874, 17.354], [2.31, 8.216, 18.135], [3.878, 6.359, 13.596], [8.2, 1.015, 17.046], [1.546, 4.057, 20.025], [9.422, 9.5, 21.994], [0.946, 6.762, 13.047], [0.846, 9.245, 18.229], [3.06, 3.725, 17.807]]}, "structure_after_r2SCAN": {"cell_angstrom": [10.5, 10.5, 31.0], "elements": "O Si O O O O Si O O O Si O O O Si O O Si O Si O Si O O O Si O Si Si O Si Si O O O O Si O O O O O Si O O O O O Si Si Si Si O O O O O O O O Si O O Si Si Si O O Si O Si O Hf O O O Hf Hf Hf O O O Hf Hf O O O Hf Hf O O Hf O O O O Hf O O Hf Hf Hf O O O O O O Hf O Hf O O O O O Hf O Hf Hf O Hf O Hf O O O O O O Hf O Hf O O O O O Hf Hf O O O O Mo Mo O O O O O O O O Pb Mo O O Mo O O Mo O Pb Mo O O O O O O O", "tags": "1010111101100101101110101000101111011100001000010010101001000001011011002222222111221221121211111221122211222111212121212121212122112212121112111111111111111111111111111111", "positions_angstrom": [[6.445, 1.822, 13.973], [9.276, 6.598, 8.988], [3.019, 0.413, 11.49], [2.996, 5.014, 5.271], [7.209, 1.981, 11.394], [9.202, 8.607, 12.255], [7.859, 4.865, 13.954], [0.552, 0.077, 12.419], [1.563, 6.036, 7.002], [8.917, 6.413, 10.555], [1.731, 1.152, 12.145], [9.256, 2.443, 7.556], [2.486, 1.594, 8.995], [6.004, 9.385, 13.319], [8.118, 1.306, 7.444], [9.025, 0.206, 10.641], [4.424, 4.077, 12.175], [5.619, 5.34, 8.542], [4.471, 8.625, 11.312], [3.262, 9.513, 10.679], [8.322, 3.453, 13.24], [3.418, 9.474, 7.525], [3.91, 3.784, 14.633], [8.483, 7.932, 8.47], [3.801, 1.378, 15.472], [4.455, 5.193, 5.974], [5.246, 6.572, 5.612], [1.819, 4.564, 6.338], [5.991, 8.956, 11.787], [4.248, 5.209, 7.632], [2.866, 2.564, 14.795], [1.778, 2.856, 9.742], [4.459, 8.664, 18.712], [1.176, 2.297, 11.134], [0.328, 7.123, 8.934], [6.861, 7.603, 11.575], [9.504, 10.208, 12.128], [2.989, 3.887, 9.965], [0.644, 3.569, 8.843], [4.739, 2.2, 7.688], [10.146, 8.079, 6.56], [4.772, 8.794, 6.949], [8.397, 7.204, 11.887], [6.522, 4.073, 8.023], [7.016, 1.912, 6.41], [3.622, 9.763, 9.128], [6.17, 6.789, 8.07], [6.475, 10.076, 10.713], [5.922, 2.996, 6.932], [5.887, 7.631, 6.696], [7.505, 0.754, 10.363], [8.675, 8.676, 7.044], [2.015, 8.552, 11.122], [8.685, 10.321, 7.093], [1.74, 3.049, 15.886], [0.257, 4.085, 6.235], [2.465, 3.141, 6.86], [8.419, 6.14, 13.112], [2.119, 8.528, 7.378], [7.323, 1.287, 8.859], [10.026, 3.853, 7.689], [3.101, 0.407, 6.792], [5.366, 3.873, 5.672], [4.658, 4.809, 13.596], [0.922, 7.451, 7.441], [7.72, 1.998, 12.922], [6.218, 4.925, 13.973], [9.201, 5.213, 8.089], [3.903, 4.85, 10.854], [5.266, 5.274, 10.084], [3.167, 1.871, 7.54], [7.318, 8.254, 6.206], [10.428, 1.905, 24.424], [9.074, 8.909, 25.884], [3.823, 5.404, 25.894], [9.073, 5.404, 25.886], [10.441, 5.404, 24.417], [7.772, 3.652, 25.523], [10.441, 8.906, 24.415], [5.1, 0.235, 20.438], [7.703, 0.796, 19.982], [7.602, 9.108, 21.733], [2.526, 7.154, 25.524], [7.778, 7.155, 25.515], [2.404, 8.667, 21.618], [9.015, 0.169, 23.934], [6.624, 1.907, 25.952], [1.038, 1.943, 20.604], [8.98, 7.172, 21.779], [3.765, 3.647, 23.943], [1.296, 4.898, 18.279], [2.519, 0.157, 25.531], [3.287, 6.89, 16.85], [4.858, 8.898, 22.258], [7.703, 5.475, 21.972], [5.019, 3.674, 20.371], [6.043, 8.856, 20.43], [1.371, 1.905, 25.954], [6.294, 3.652, 24.139], [6.197, 2.025, 20.752], [3.581, 3.654, 21.839], [5.189, 5.405, 24.422], [1.045, 3.652, 24.141], [6.633, 5.41, 25.944], [6.278, 2.511, 16.752], [2.369, 5.405, 22.03], [3.778, 7.157, 23.94], [6.293, 0.159, 24.139], [5.177, 1.906, 24.431], [1.091, 2.001, 18.475], [3.532, 0.103, 21.786], [4.948, 5.333, 22.295], [6.634, 8.903, 25.945], [7.599, 1.933, 22.22], [6.304, 7.156, 24.128], [7.701, 7.218, 20.137], [7.772, 0.158, 25.523], [10.186, 1.866, 22.233], [5.188, 8.906, 24.423], [0.826, 9.049, 20.307], [3.815, 1.908, 25.912], [3.632, 7.04, 21.837], [9.016, 3.646, 23.935], [8.836, 3.692, 21.818], [1.382, 5.408, 25.948], [2.764, 6.524, 19.821], [3.822, 8.908, 25.896], [4.91, 1.938, 22.318], [1.045, 0.159, 24.14], [3.764, 0.168, 23.945], [6.338, 5.328, 20.493], [5.187, 7.05, 20.51], [2.52, 3.652, 25.53], [9.065, 1.907, 25.903], [9.47, 6.011, 17.938], [1.056, 7.156, 24.131], [7.506, 3.597, 20.26], [9.028, 7.157, 23.93], [8.772, 0.259, 21.866], [1.033, 5.271, 20.463], [10.029, 0.203, 20.129], [1.381, 8.902, 25.947], [6.088, -0.13, 16.095], [10.175, 5.387, 22.258], [8.555, -0.264, 18.66], [1.981, 3.354, 17.72], [3.019, 6.116, 11.242], [7.017, 9.272, 18.597], [8.671, 0.699, 13.159], [2.165, 1.938, 13.506], [3.051, 8.605, 13.776], [6.835, 5.648, 18.399], [8.371, 4.839, 15.46], [10.232, 3.666, 20.36], [5.072, 8.125, 14.868], [8.1, 7.019, 18.133], [2.438, 1.888, 22.111], [9.528, 8.7, 18.681], [5.66, 1.414, 15.568], [7.701, 7.62, 16.601], [10.572, 7.101, 20.476], [2.53, 7.404, 12.574], [2.091, 0.204, 20.331], [8.338, 3.819, 17.307], [3.092, 7.631, 18.367], [4.02, 6.29, 13.628], [8.799, 0.639, 17.254], [2.267, 3.559, 20.268], [10.14, 9.014, 22.192], [1.085, 6.8, 13.165], [1.643, 8.673, 18.444], [3.657, 3.253, 17.902]]}, "run_times": ["melt and quench of 2 cells with the learned potential PET-MAD, 64 runs (172 atoms): 2,298 to 9,386 s each on 4 vCPUs (AMD EPYC, Intel Xeon).", "r²SCAN relaxation, 128 runs (172 atoms): 112 to 1,208 s each on 16 vCPUs (AMD EPYC, Intel Xeon).", "HSE06 single point, 4 runs (172 atoms): 526 to 946 s each on 16 vCPUs (AMD EPYC, Intel Xeon)."]}